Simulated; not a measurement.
{"formula": "NaHgGaBr4", "space_group": "C2/m", "property": "Bader charges", "method": {"name": "r²SCAN+rVV10, with Bader's analysis of the density", "program": "our DFT code", "known_error": "In our tests on over 100 crystals, our DFT code's and VASP's mean charges of an element differed by 0.01 e in the median, and by about 0.3 e at most, in perchlorates, where our DFT code's match a calculation with all the electrons."}, "notes": ["Sites are numbered by element in the order of the structure's list, and are given only where an element's atoms differ by 0.05 e or more.", "A Bader charge is not an oxidation state: in a salt it's usually smaller, and in an alloy it also counts how the atoms share the space.", "Our own script averages the atoms' charges, and gives any maximum of the density on a bond between two like atoms of a non-metal or metalloid to those atoms.", "The values leave out spin–orbit coupling.", "The remaining notes are on the crystal's structure and ground state.", "The gap of a halide in r²SCAN+rVV10 is typically 25 to 35% too narrow, by our tests."], "structure": {"cell": {"a": 13.167, "b": 7.406, "c": 10.198, "beta": 113.4}, "sites": [["Na", "4i", 0.1777, 0, 0.4144], ["Hg", "4i", 0.4369, 0, 0.6973], ["Ga", "4i", 0.1782, 0, 0.7877], ["Br", "4i", 0.0199, 0, 0.8378], ["Br", "4i", 0.3376, 0, 0.9907], ["Br", "8j", 0.1611, 0.2492, 0.6327]], "relaxed_in": "r²SCAN+rVV10", "starting_structure": "a calculated one from the Alexandria database"}, "values": {"mean_charges_e": {"Na": 0.88, "Hg": 0.0, "Ga": 1.4, "Br": -0.57}, "charges_of_unlike_sites_e": {"Br1": -0.56, "Br2": -0.49, "Br3": -0.61}, "mean_basin_volumes_Å3": {"Na": 10.3, "Hg": 39.8, "Ga": 12.5, "Br": 40.0}}, "ground_state": {"method": "r²SCAN+rVV10", "program": "our DFT code", "energy_above_hull_meV_per_atom": 87, "magnetic_order": "none"}, "notes_on_the_results": {"notes": ["The basins leave out 2% of the cell, where the density is under 0.001 electrons per bohr³."]}, "run_times": {"this_property": ["Our DFT code, r²SCAN+rVV10 single point with Bader charges (14 atoms, 100 k-points): 17 s on 16 vCPUs (Intel Xeon)."]}}